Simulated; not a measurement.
{"formula": "MnPd4", "space_group": "I4/m", "property": "phonon-limited electrical resistivity", "method": {"name": "Harmonic phonons and their coupling to each spin's electrons by linear response in PBEsol, without spin–orbit coupling, and then the Boltzmann equation with the spins held in the ground state's order, whose result our own script scales to the converged plasma energies", "program": "dft", "known_error": "It leaves out magnons and disorder of the spins, and in our tests it gave 0.24 to 0.79 times the measured resistivities of seven magnets that are ordered at 300 K, and Fe's current a polarisation of 21%, against 77% measured in a film (arXiv:2412.20531)."}, "notes": ["Its metals are perfectly ordered here, and a real alloy of them may not be. The resistivity is the ordered model's. Scattering by disorder is left out, and can far outweigh the phonons', so the disordered alloy's may be many times higher.", "The mesh of phonons stands for a supercell 12 Å wide.", "Magnons and disorder of the spins are left out. They add to the resistivity and mix the two spins' currents, the more so the nearer the ordering temperature is, which isn't calculated here.", "A magnet's phonons are interpolated plainly, with no correction from the mesh for the Fermi surface, which can put λ a fifth or more off.", "These numbers are for spins that are held in order, which can itself make directions differ. If the real crystal orders only below 300 K, or not at all, then at 300 K its current isn't polarised, and any disordered moments may scatter more than the phonons do.", "It's in PBEsol since we don't run r²SCAN's linear response on magnets.", "The remaining notes are on the crystal's structure and ground state.", "A non-collinear magnetic order, of which none was calculated, may be lower.", "r²SCAN can give a metal moments that are too large, or that the real one lacks, and can choose the wrong order."], "caution": "Some of these results are doubtful; see the notes after them.", "values": {"resistivity_300K_microohm_cm": 26, "current_weighted_mean_free_path_300K_nm": 9.6, "size_of_the_currents_spin_polarisation_percent": 0, "carriers_by_spin": {"each": {"plasma_energy_eV": 2.2, "states_at_fermi_level_per_eV_per_atom": 0.59, "electron_phonon_coupling_lambda": 0.24, "transport_electron_phonon_coupling": 0.25}}}, "structure": {"cell": {"a": 6.155, "c": 3.932}, "sites": [["Mn", "2a", 0, 0, 0], ["Pd", "8h", 0.2009, 0.3987, 0]], "relaxed_in": "r²SCAN", "starting_structure": "a calculated one, made by putting other elements into a structure from the Materials Project or the Crystallography Open Database and relaxing it with the learned potential PET-OMat"}, "ground_state": {"method": "r²SCAN", "program": "dft", "energy_above_hull_meV_per_atom": 9, "magnetic_order": "antiferromagnetic"}, "notes_on_the_results": {"notes": ["The values aren't for the structure given, but for the one to which it relaxes again in PBEsol, where its volume is 3.5% smaller. The moments within its atoms' spheres are 9% below the ground state's.", "The two spins conduct alike along every direction, so the current isn't polarised.", "Any mean free path isn't scaled to the converged plasma energies, and its convergence wasn't checked. With an eighth of the points on the mesh for the Fermi surface, the resistivity differs by 8%. For any spin that carries much of the current, the full mesh's density of states is within 3% of the converged one. The phonons' own mesh wasn't refined. At q = (0.5, 0, 0) and q = (0.5, 0, 0.5) in the reciprocal axes of the cell that is given, where a distortion would double the magnetic cell, the phonons are merely interpolated, so an instability there could be missed."]}, "run_times": {"this_property": ["PBEsol single point, 2 runs (10 atoms, spin-polarised): 9 s (72 k-points) and 28 s (576 k-points) on 4 vCPUs (Intel Xeon).", "PBEsol relaxation (10 atoms, 250 k-points, spin-polarised, 5 steps): 12 s on 16 vCPUs (Intel Xeon).", "PBEsol DFPT electron–phonon coupling with its ground state and Boltzmann resistivity (10 atoms, 216 k-points, 8-point q-mesh, 4,096-point fine k- and q-mesh, spin-polarised): 51 min on 60 vCPUs (Intel Xeon).", "Together these used 51 vCPU-hours."]}}